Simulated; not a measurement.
{"series": "on Si(100)-(2×1), with one H on each dimer atom: AsL₃ binds at Si–H and loses L as HL", "what_changes": "the ligand L", "about": "These values are gathered from the members' own records, and the series may have further members that aren't given here. A pair of members is compared in the methods that have both. The methods disagree on it if two put it in opposite orders, each by more than any stated margin, and it's otherwise too close to tell if one is within that margin. Signs are counted likewise. A percentage is null where the mean size is within the margin. Agreement between methods doesn't show that they're right.", "quantities": [{"quantity": "the adsorption energy, in eV", "methods_and_checks": [{"for": ["Cl"], "about": "Plane-wave PAW DFT on slabs in VASP 6.6.1, with no zero-point terms. A learned potential proposed the structures, r²SCAN+rVV10 converged them, and any other method is a single point on those. This sort of step hasn't been checked against measurements. Where 17 of our saddles' energies from the gas were set against experiments, mostly for small molecules on silicon and metals, r²SCAN+rVV10 was off by 0.38 eV on average (70% of their mean size), and too low in 16. On the same structures the error was 0.30 eV (55%) in rev-vdW-DF2, 0.28 eV (51%) in RPBE. These checks, and any counts of repeated searches, are from calculations in our DFT code, another code. On our DFT code's structures for 81 cases, VASP's barriers and energies differed from that code's by a mean 0.016 eV in r²SCAN+rVV10 (1.4% of their mean size), by 0.009 eV or less in HSE06-D3(BJ) and RPBE (under 1%), and by 0.031 eV in rev-vdW-DF2 (3%). In the 38 quickest of 64 cases that were repeated whole, r²SCAN+rVV10's values differed by a median 0.013 eV (1%). But three of those searches ended with another path or site, and had values up to fourfold, or 1.5 eV, apart. RPBE has no dispersion term, so can put a state that dispersion binds, as it does a large adsorbed molecule, far too high. The methods' agreement is therefore also counted without it. A value “on a cluster” is a hybrid's on the slab, corrected to the named method on a cluster that is cut from it, and so isn't independent of that hybrid's."}, {"for": ["NMe₂"], "about": "Plane-wave PAW DFT on slabs in VASP 6.6.1, with no zero-point terms. A learned potential proposed the structures, r²SCAN+rVV10 converged them, and any other method is a single point on those. This sort of step hasn't been checked against measurements. Where 17 of our saddles' energies from the gas were set against experiments, mostly for small molecules on silicon and metals, r²SCAN+rVV10 was off by 0.38 eV on average (70% of their mean size), and too low in 16. On the same structures the error was 0.30 eV (55%) in rev-vdW-DF2, 0.28 eV (51%) in RPBE. These checks, and any counts of repeated searches, are from calculations in our DFT code, another code. On our DFT code's structures for 81 cases, VASP's barriers and energies differed from that code's by a mean 0.016 eV in r²SCAN+rVV10 (1.4% of their mean size), by 0.009 eV or less in HSE06-D3(BJ) and RPBE (under 1%), and by 0.031 eV in rev-vdW-DF2 (3%). In the 38 quickest of 64 cases that were repeated whole, r²SCAN+rVV10's values differed by a median 0.013 eV (1%). But three of those searches ended with another path or site, and had values up to fourfold, or 1.5 eV, apart. RPBE has no dispersion term, so can put a state that dispersion binds, as it does a large adsorbed molecule, far too high. The methods' agreement is therefore also counted without it."}], "members": [{"member": "Cl", "note": "Its own record lists a doubt.", "r²SCAN+rVV10": -0.37, "CCSD(T) on a cluster": -0.49, "HSE06-D3(BJ)": -0.54, "rev-vdW-DF2": -0.37, "RPBE": 0.23, "ωB97M-V on a cluster": -0.49}, {"member": "NMe₂", "note": "Its own record lists a doubt.", "r²SCAN+rVV10": -0.53, "HSE06-D3(BJ)": -0.67, "rev-vdW-DF2": -0.53, "RPBE": 0.43}], "agreement": {"margin": 0.03, "all methods but CCSD(T) on a cluster and RPBE and ωB97M-V on a cluster": {"on_each_member's_sign": {"agree": 2, "disagree": 0}, "on_each_pair's_order": {"agree": 1, "disagree": 0}}, "all methods": {"on_each_member's_sign": {"agree": 0, "disagree": 2}, "on_each_pair's_order": {"agree": 0, "disagree": 1}}, "HSE06-D3(BJ) against r²SCAN+rVV10": {"on_each_member's_sign": {"agree": 2, "disagree": 0}, "on_each_pair's_order": {"agree": 1, "disagree": 0}, "mean_difference": -0.155, "mean_absolute_difference_as_percent_of_the_mean_size": 34.4, "mean_absolute_difference_in_changes_between_members_as_percent_of_their_mean_size": 18.8}, "rev-vdW-DF2 against r²SCAN+rVV10": {"on_each_member's_sign": {"agree": 2, "disagree": 0}, "on_each_pair's_order": {"agree": 1, "disagree": 0}, "mean_difference": 0.0, "mean_absolute_difference_as_percent_of_the_mean_size": 0.0, "mean_absolute_difference_in_changes_between_members_as_percent_of_their_mean_size": 0.0}, "RPBE against r²SCAN+rVV10": {"on_each_member's_sign": {"agree": 0, "disagree": 2}, "on_each_pair's_order": {"agree": 0, "disagree": 1}, "mean_difference": 0.78, "mean_absolute_difference_as_percent_of_the_mean_size": 173.3, "mean_absolute_difference_in_changes_between_members_as_percent_of_their_mean_size": 225.0}}}, {"quantity": "the reaction energy, in eV", "methods_and_checks": [{"for": ["Cl"], "about": "Plane-wave PAW DFT on slabs in VASP 6.6.1, with no zero-point terms. A learned potential proposed the structures, r²SCAN+rVV10 converged them, and any other method is a single point on those. This sort of step hasn't been checked against measurements. Where 17 of our saddles' energies from the gas were set against experiments, mostly for small molecules on silicon and metals, r²SCAN+rVV10 was off by 0.38 eV on average (70% of their mean size), and too low in 16. On the same structures the error was 0.30 eV (55%) in rev-vdW-DF2, 0.28 eV (51%) in RPBE. These checks, and any counts of repeated searches, are from calculations in our DFT code, another code. On our DFT code's structures for 81 cases, VASP's barriers and energies differed from that code's by a mean 0.016 eV in r²SCAN+rVV10 (1.4% of their mean size), by 0.009 eV or less in HSE06-D3(BJ) and RPBE (under 1%), and by 0.031 eV in rev-vdW-DF2 (3%). In the 38 quickest of 64 cases that were repeated whole, r²SCAN+rVV10's values differed by a median 0.013 eV (1%). But three of those searches ended with another path or site, and had values up to fourfold, or 1.5 eV, apart. RPBE has no dispersion term, so can put a state that dispersion binds, as it does a large adsorbed molecule, far too high. The methods' agreement is therefore also counted without it. A value “on a cluster” is a hybrid's on the slab, corrected to the named method on a cluster that is cut from it, and so isn't independent of that hybrid's."}, {"for": ["NMe₂"], "about": "Plane-wave PAW DFT on slabs in VASP 6.6.1, with no zero-point terms. A learned potential proposed the structures, r²SCAN+rVV10 converged them, and any other method is a single point on those. This sort of step hasn't been checked against measurements. Where 17 of our saddles' energies from the gas were set against experiments, mostly for small molecules on silicon and metals, r²SCAN+rVV10 was off by 0.38 eV on average (70% of their mean size), and too low in 16. On the same structures the error was 0.30 eV (55%) in rev-vdW-DF2, 0.28 eV (51%) in RPBE. These checks, and any counts of repeated searches, are from calculations in our DFT code, another code. On our DFT code's structures for 81 cases, VASP's barriers and energies differed from that code's by a mean 0.016 eV in r²SCAN+rVV10 (1.4% of their mean size), by 0.009 eV or less in HSE06-D3(BJ) and RPBE (under 1%), and by 0.031 eV in rev-vdW-DF2 (3%). In the 38 quickest of 64 cases that were repeated whole, r²SCAN+rVV10's values differed by a median 0.013 eV (1%). But three of those searches ended with another path or site, and had values up to fourfold, or 1.5 eV, apart. RPBE has no dispersion term, so can put a state that dispersion binds, as it does a large adsorbed molecule, far too high. The methods' agreement is therefore also counted without it."}], "members": [{"member": "Cl", "note": "Its own record lists a doubt.", "r²SCAN+rVV10": -0.18, "CCSD(T) on a cluster": -0.43, "HSE06-D3(BJ)": -0.45, "rev-vdW-DF2": -0.19, "RPBE": 0.48, "ωB97M-V on a cluster": -0.36}, {"member": "NMe₂", "note": "Its own record lists a doubt.", "r²SCAN+rVV10": -0.67, "HSE06-D3(BJ)": -0.96, "rev-vdW-DF2": -0.71, "RPBE": -0.21}], "agreement": {"margin": 0.03, "all methods but CCSD(T) on a cluster and RPBE and ωB97M-V on a cluster": {"on_each_member's_sign": {"agree": 2, "disagree": 0}, "on_each_pair's_order": {"agree": 1, "disagree": 0}}, "all methods": {"on_each_member's_sign": {"agree": 1, "disagree": 1}, "on_each_pair's_order": {"agree": 1, "disagree": 0}}, "HSE06-D3(BJ) against r²SCAN+rVV10": {"on_each_member's_sign": {"agree": 2, "disagree": 0}, "on_each_pair's_order": {"agree": 1, "disagree": 0}, "mean_difference": -0.28, "mean_absolute_difference_as_percent_of_the_mean_size": 65.9, "mean_absolute_difference_in_changes_between_members_as_percent_of_their_mean_size": 4.1}, "rev-vdW-DF2 against r²SCAN+rVV10": {"on_each_member's_sign": {"agree": 2, "disagree": 0}, "on_each_pair's_order": {"agree": 1, "disagree": 0}, "mean_difference": -0.025, "mean_absolute_difference_as_percent_of_the_mean_size": 5.9, "mean_absolute_difference_in_changes_between_members_as_percent_of_their_mean_size": 6.1}, "RPBE against r²SCAN+rVV10": {"on_each_member's_sign": {"agree": 1, "disagree": 1}, "on_each_pair's_order": {"agree": 1, "disagree": 0}, "mean_difference": 0.56, "mean_absolute_difference_as_percent_of_the_mean_size": 131.8, "mean_absolute_difference_in_changes_between_members_as_percent_of_their_mean_size": 40.8}}}]}